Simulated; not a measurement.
{"formula": "Y6NiS5", "space_group": "C2/m", "property": "optical response and colour of a metal", "method": {"name": "r²SCAN", "program": "dft", "known_error": "In our tests on 21 metals, its reflectance near 633 nm missed the measured one by 4 percentage points in the median, but by 19 to 28 in copper, TiN and AuAl₂, and in an earlier test by 38 in VN."}, "notes": ["The spectrum is that of independent particles, without local fields or spin–orbit coupling. The free electrons' damping isn't calculated, but taken as 0.1 eV. The transitions between bands are smeared by 0.1 eV, and their lifetimes, which would smooth peaks and dips, are left out.", "A reflectance is a flat surface's at normal incidence, and the colour is that of its mirror reflection in daylight. They and ε are means over polarisations. The film is free-standing and has that mean ε, and the sunlight is AM1.5G. The sphere is far smaller than the wavelength, and a value for a range is a mean over photon energy.", "The lowest plasmon is taken as the first energy at which ε₁ rises through zero with an ε₂ under 2, or under 5 if that zero is sharp. The strongest peak of energy loss can lie far higher. Over 8 eV ε₁ often grazes zero, so the plasmon can be many eV wide, and another zero could have counted. Its energy hasn't been tested against measurement."], "values": {"unscreened_plasma_energy_of_free_electrons_eV": 1.74, "least_unscreened_plasma_energy_over_polarisations_eV": 1.64, "polarisation_of_plasmon_and_onset": "in the direction in which the crystal conducts best", "lowest_plasmon_eV": 12.81, "interband_onset_eV": null, "reflectance_percent": {"450 nm": 25, "550 nm": 36, "633 nm": 44, "650 nm": 45}, "permittivity_at_633_nm": {"ε1": -1.6, "ε2": 8.3}, "interband_ε2": {"0.5 eV": 46, "0.75 eV": 36, "1 eV": 26, "1.25 eV": 20, "1.5 eV": 15, "2 eV": 8.0, "3 eV": 5.0, "5 eV": 5.5}, "plasmonic_quality_−ε1/ε2_at_633_nm": 0.19, "colour_CIELAB": {"L*": 67, "a*": 2, "b*": 15, "C*": 15}, "sunlight_absorbed_by_an_opaque_piece_percent": 53, "daylight_through_a_10_nm_film_percent": 52, "width_of_hyperbolic_range_eV": 0.0, "absorption_of_a_small_sphere_in_water_um2_per_um3": {"400 to 700 nm": 28, "700 to 1350 nm": 9.0}, "mean_interband_ε2_from_800_to_2500_nm": 27}, "structure": {"cell": {"a": 6.821, "b": 11.805, "c": 6.805, "beta": 109.74}, "sites": [["Y", "4i", 0.241, 0, 0.756], ["Y", "8j", 0.2398, 0.1606, 0.2406], ["Ni", "2a", 0, 0, 0], ["S", "2d", 0, 0.5, 0.5], ["S", "4g", 0, 0.3342, 0], ["S", "4h", 0, 0.1739, 0.5]], "relaxed_in": "r²SCAN", "starting_structure": "a calculated one from the Alexandria database"}, "ground_state": {"method": "r²SCAN", "program": "dft", "energy_above_hull_meV_per_atom": 0, "magnetic_order": "none"}, "notes_on_the_results": {"notes": ["The free electrons' plasma energy is 1.74 eV (1.9 at 45° from a, 1.7 along b and 1.6 at 25° from c). The plasmon is given for light polarised in the direction in which the crystal conducts best. That polarisation's ε₁ first rises through zero at 0.47 eV, but with an ε₂ of 47 that is too damped to count as a plasmon. The lowest zero that is sharp, or has little loss, is the plasmon at 12.81 eV.", "Up to 8 eV, the mean ε₂ of the transitions between bands has a local peak of 7.1 at 6.5 eV. For light polarised in the direction in which the crystal conducts best, the ε₂ of the transitions between bands is already over 1 at 0.3 eV, the lowest energy that is looked at, so no onset is given. A clear window, in which it stays under 1 just above the plasmon, is looked for only where the plasmon lies under 5 eV.", "At 633 nm, depending on the polarisation, the reflectance runs from 41 to 45%, a contrast of 4 points.", "Between 0.5 and 5 eV, a small sphere of it in water absorbs with its most prominent peak at 2.60 eV, where its cross-section for each volume is 31 μm² per μm³ and ε is 0.16 + 5.6i for the polarisation that absorbs most. The sphere's plasmon needs ε₁ near −3.5 and a small ε₂.", "From 0.66 eV to 1.27 eV, ε₁ is negative for one polarisation and positive for another, and that is the widest of several such stretches. But to count as hyperbolic it has to be larger in size than ε₂ in both, and no such range is 0.05 eV wide. Within that stretch it comes nearest at 0.92 eV, where ε is −6.0 + 32i along b and 5.3 + 28i at 14° from c."]}, "run_times": {"this_property": ["r²SCAN single point with independent-particle optics (12 atoms, 294 k-points, 109 empty bands, k·p interpolation between the k-points): 20 min on 16 vCPUs (AMD EPYC)."]}}